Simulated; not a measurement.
{"formula": "BaSeF", "space_group": "C2/m", "property": "phonon spectrum", "method": {"name": "harmonic phonons by finite displacements in r²SCAN+rVV10", "program": "The DFT code for the forces and phonopy 4.13 for the interpolation, with our own scripts for the force constants and sums", "known_error": "In our tests of r²SCAN on insulators without moments, the highest optical frequency at Γ, without any longitudinal shift, was typically 1.3% from the measured one (91 crystals) and the entropy at 298 K 1.2% (62), with nine in ten within about 6 and 4%, but one soft polar mode was 30% too low."}, "notes": ["The force constants are from frozen waves at 10 distinct wavevectors, on a superlattice that is at least 12 Å across.", "The LO–TO splitting is from Born charges and ε∞ found by perturbation theory with r²SCAN.", "The optical frequencies at Γ are without the shift of the longitudinal modes.", "The sums over the modes are given whether or not the crystal survives to each temperature, and leave out anharmonicity and thermal expansion.", "An instability between the calculated wavevectors could be missed, as could a weak one to a uniform strain.", "The Debye temperature is that of a Debye spectrum with the same mean frequency, and can lie far from the usual one, which rests on the sound waves.", "The dispersion's lines are in the reciprocal axes of the conventional cell, and run from Γ up to the wave that doubles the primitive cell. A point with * is interpolated, which is least sure for the lowest branches, and can make a real mode imaginary. At ζ = 0 the longitudinal modes have their shift for that direction.", "Wavevectors q are in the reciprocal axes of the conventional cell.", "The remaining notes are on the crystal's structure and ground state.", "The gap in r²SCAN+rVV10 is typically 20 to 30% too narrow, by our tests."], "structure": {"cell": {"a": 6.273, "b": 6.371, "c": 7.453, "beta": 103.78}, "sites": [["Ba", "4i", 0.2073, 0, 0.8008], ["Se", "4i", 0.348, 0, 0.3702], ["F", "4g", 0, 0.238, 0]], "relaxed_in": "r²SCAN+rVV10", "starting_structure": "a calculated one, made by putting other elements into a structure from the Materials Project or the Crystallography Open Database and relaxing it with the learned potential PET-OMat"}, "values": {"has_imaginary_modes": false, "highest_frequency_cm-1": 327, "optical_frequencies_at_gamma_cm-1": [64, 82, 86, 102, 112, 120, 122, 125, 197, 201, 209, 238, 239, 251, 288], "highest_longitudinal_frequency_at_gamma_cm-1": 326, "frequencies_at_zone_boundary_cm-1": {"q = (0, 0, 1/2)": [36, 48, 54, 58, 69, 75, 112, 113, 117, 121, 132, 198, 203, 205, 237, 238, 287, 327], "q = (1, 0, 0)": [44, 69, 73, 83, 88, 92, 98, 112, 118, 136, 142, 184, 187, 211, 212, 271, 279, 287], "q = (1/2, 1/2, 1/2)": [57, 62, 73, 79, 81, 87, 91, 108, 113, 128, 146, 209, 210, 218, 226, 248, 249, 286], "q = (1, 0, 1/2)": [63, 66, 75, 81, 82, 90, 101, 108, 118, 137, 146, 185, 185, 210, 212, 269, 271, 288], "q = (1/2, 1/2, 0)": [64, 67, 71, 79, 83, 90, 95, 102, 110, 134, 136, 210, 214, 214, 225, 246, 251, 286]}, "dispersion_cm-1": {"(ζ, 0, 0)": {"ζ = 0": [0, 0, 0, 64, 84, 86, 102, 120, 123, 123, 125, 197, 209, 238, 239, 245, 268, 288], "ζ = 1/4*": [26, 27, 50, 69, 75, 97, 103, 109, 117, 126, 128, 195, 207, 234, 234, 252, 263, 287], "ζ = 1/2": [45, 57, 69, 78, 84, 95, 104, 107, 110, 128, 134, 192, 202, 220, 226, 258, 263, 286], "ζ = 3/4*": [47, 69, 78, 81, 88, 88, 100, 113, 114, 133, 140, 187, 193, 212, 215, 266, 273, 286], "ζ = 1": [44, 69, 73, 83, 88, 92, 98, 112, 118, 136, 142, 184, 187, 211, 212, 271, 279, 287]}, "(0, ζ, 0)": {"ζ = 0": [0, 0, 0, 64, 82, 86, 112, 113, 120, 123, 125, 201, 209, 238, 239, 251, 265, 288], "ζ = 1/4*": [25, 29, 52, 70, 86, 89, 104, 110, 118, 120, 128, 199, 209, 230, 235, 252, 267, 287], "ζ = 1/2": [48, 53, 74, 83, 92, 92, 98, 100, 118, 122, 130, 194, 210, 212, 225, 259, 272, 287], "ζ = 3/4*": [57, 67, 69, 77, 84, 94, 107, 107, 120, 131, 135, 189, 193, 211, 215, 267, 277, 287], "ζ = 1": [44, 69, 73, 83, 88, 92, 98, 112, 118, 136, 142, 184, 187, 211, 212, 271, 279, 287]}, "(0, 0, ζ)": {"ζ = 0": [0, 0, 0, 64, 86, 99, 102, 120, 121, 123, 125, 197, 202, 209, 238, 239, 288, 326], "ζ = 1/8*": [12, 14, 18, 63, 83, 99, 103, 116, 120, 122, 128, 197, 202, 209, 238, 239, 287, 326], "ζ = 1/4*": [23, 27, 36, 60, 76, 96, 106, 113, 121, 121, 131, 197, 202, 207, 238, 239, 287, 327], "ζ = 3/8*": [32, 40, 53, 56, 68, 86, 110, 113, 119, 121, 132, 197, 202, 206, 237, 239, 287, 327], "ζ = 1/2": [36, 48, 54, 58, 69, 75, 112, 113, 117, 121, 132, 198, 203, 205, 237, 238, 287, 327]}}, "density_of_states": {"bin_width_cm-1": 20, "percent_of_modes": [0, 2, 7, 14, 12, 15, 10, 1, 0, 5, 12, 6, 5, 5, 6, 0, 0]}, "mean_frequency_cm-1": 148, "mean_frequency_by_element_cm-1": {"Ba": 99, "Se": 125, "F": 220}, "debye_temperature_of_the_mean_frequency_K": 283, "widest_gap_cm-1": 38, "branch_groups": [{"branches": 11, "range_cm-1": [0, 146], "kinetic_energy_percent": {"Ba": 52, "Se": 45}}, {"branches": 7, "range_cm-1": [184, 327], "kinetic_energy_percent": {"F": 81, "Se": 15}}], "zero_point_energy_meV_per_atom": 27.5, "vibrational_free_energy_meV_per_atom": {"50 K": 27, "100 K": 21, "200 K": -1, "298 K": -35, "600 K": -183, "1000 K": -438}, "vibrational_entropy_J_per_K_mol_atoms": {"50 K": 5.3, "100 K": 14.6, "200 K": 28.5, "298 K": 37.7, "600 K": 54.7, "1000 K": 67.3}, "isochoric_heat_capacity_J_per_K_mol_atoms": {"50 K": 9.5, "100 K": 17.2, "200 K": 22.3, "298 K": 23.7, "600 K": 24.6, "1000 K": 24.8}, "isochoric_specific_heat_at_298_K_J_per_g_K": 0.302, "mean_on_site_force_constant_N_per_m": {"Ba": 93, "Se": 100, "F": 56}, "rms_displacement_along_one_axis_at_298_K_Å": {"Ba": 0.105, "Se": 0.119, "F": 0.12}, "rms_displacement_along_one_axis_at_0_K_Å": {"Ba": 0.039, "Se": 0.048, "F": 0.067}, "rms_displacement_by_axis_at_298_K_Å": {"Ba": {"a": 0.098, "b": 0.098, "c": 0.118}, "Se": {"a": 0.112, "b": 0.124, "c": 0.124}, "F": {"a": 0.117, "b": 0.116, "c": 0.127}}}, "ground_state": {"method": "r²SCAN+rVV10", "program": "dft", "energy_above_hull_meV_per_atom": 0, "magnetic_order": "none"}, "notes_on_the_results": {"notes": ["The zone's boundary is listed only where a wave doubles the cell. The softest mode there has 74% of its kinetic energy on Ba and 17% on Se, and moves the atoms mostly along b."]}, "run_times": {"this_property": ["r²SCAN+rVV10 single point, 13 runs (6 atoms, 192 k-points): 13 to 24 s each on 4 vCPUs (AMD EPYC), summing to 4.4 min.", "r²SCAN+rVV10 single point, 58 runs: from 9 s (12 atoms, 96 k-points) to 44 s (24 atoms, 48 k-points) on 16 vCPUs, summing to 18 min.", "r²SCAN DFPT permittivity and Born charges with their ground state (6 atoms, 120 k-points, further k-points of its own for the field's response): 13 s on 16 vCPUs (AMD EPYC).", "phonopy, phonon spectrum and thermal properties from given force constants (6 atoms): 1 s on 4 vCPUs (AMD EPYC).", "phonopy, phonon density of states from given force constants (6 atoms): 1 s on 4 vCPUs (AMD EPYC).", "phonopy, phonon dispersion from given force constants (6 atoms): 1 s on 4 vCPUs (AMD EPYC).", "Together these used 5.0 vCPU-hours."]}}